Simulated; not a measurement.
{"film": "amorphous In–Zn oxide (In:Zn = 1:5)", "defect": "one added H", "method": "Plane-wave PAW DFT in VASP 6.6.1, with the potentials In_d, Ga_d_GW, Zn, O and H, at 450 eV, in a periodic amorphous cell of about 72 metal atoms, made self-consistent at the one k-point (¼, ¼, ¼). Each run begins with a rough one in PBEsol, which in a charged cell gives a BRMIX warning, as it starts from neutral atoms. Every run is a single point at a structure that r²SCAN relaxed in our DFT code, in a cell that a learned potential had quenched. A defect's structure is a minimum from a search about one site. It needn't be the lowest there, nor its charge the stable one. The cell has one defect for about 100 O, and a uniform background cancels any charge. Its O are matched to the perfect film's by the least movement, which also names any vacant site, and a distance from the defect is from the nearest of that site and its H. The O K edge is the absorption of X-rays by one O's 1s electron, in the dipole approximation, as the mean of three polarisations. The cell is made self-consistent, without spin, with a whole 1s electron or half of one taken from that O and from the cell, in the meta-GGA r²SCAN or LAK. With that density held, the empty levels are found at four special k-points. A line's energy is its level, plus the cost in total energy of the whole hole in the same functional, plus one constant for each method, which puts crystalline ZnO's highest peak at 537.6 eV, the median of seven published spectra, which span 1.1 eV. Lines are Gaussians, 1 eV wide at half height, and there are no vibrations or excitations of a second electron. Everything is for 528 to 548 eV. The edge is where the cross-section first reaches 0.25 Mb, the mean energy is weighted by it, and a peak is a maximum that stands out by 3% of the highest. An initial-state shift is the depth of r²SCAN's 1s level with no hole, less the mean in the perfect cell. For that, the levels of the half of the atoms that lie furthest from the defect are aligned with the perfect cell's. The O is the hydroxyl's, or at a vacancy the one within 4 Å whose level the vacancy changes most, up or down. It's compared with the O at the same site of the perfect film. A film's spectrum would be the mean over all its O. The initial-state shifts aren't corrected for the charged defect's periodic images or background. In, Ga and Zn count as bonded to O within 2.65, 2.35 and 2.5 Å, and to H within 2.45, 2.2 and 2.25, and H to O within 1.3.", "film's_making": "The film is modelled by 6 cubic, periodic and stoichiometric cells of 150 atoms, with no surface and no hydrogen of their own. A learned potential cooled each from a melt, at 30 K/ps from 1,900 to 700 K, at no pressure. Most compositions were cooled more slowly, but those like this one then tend to crystallise. 2 more of this film's cells were dropped for beginning to crystallise. r²SCAN relaxed the cells to zero pressure, though a cube keeps a shear stress of about 1 GPa, and aged them: it put a vacancy (neutral, and +2) or a proton at each O, or a hydride beside each metal atom, relaxed, undid that and relaxed again, and kept any form that was over 0.04 eV lower with no O–O or metal–metal bond. A wider search can still find lower ones. A sputtered or ALD film isn't made so, and its structure may differ.", "known_errors": "At three sites in r²SCAN with a whole hole, a 3×3×3 mesh in place of the four k-points changed the cross-section by 1% on average, and moved the edge and peaks by at most 0.1 eV, though a faint peak can come or go. No larger cell was tried, and no second code has repeated a spectrum.", "lab_check": "Six measured peaks of crystalline β-Ga₂O₃, In₂O₃ and Mg(OH)₂ were compared with our nearest ones. On the scale that we had fixed beforehand, from the highest peaks of ZnO and MgO, r²SCAN's with a whole hole were 1.0 eV off on average, or 30% of the peaks' spacing, which misses our bar of 15%. That matched different peaks of MgO, so after seeing the spectra we set the scale here on ZnO alone. On it the miss is 0.5 eV (15%) with a whole hole in either functional, which is no fresh test. Half a hole does as well on the oxides, but gives no separate first peak in the hydroxide. The heights weren't checked, and we found no measured spectrum of a film like these or of a defect.", "series": "O K edges: added H atoms in amorphous In–Zn oxide (In:Zn = 1:5)", "cell": {"name": "cell 1, site 141", "atoms_with_no_defect": "In12 Zn60 O78", "side_Å": 12.31, "film's_density_g/cm³": 5.92}, "charge": "+1", "hydrogen_is": "a hydroxyl", "atoms_within_4_Å_of_the_defect_or_described_below,_by_their_numbers_in_this_cell,_xyz_in_Å": "H 150: 0.00 0.00 0.00; O 110: 0.21 0.96 0.13; O 115: -0.39 -1.62 -0.63; Zn 25: -0.33 1.69 -1.66; O 141: 2.61 -0.64 -0.32; In 10: 2.42 1.35 0.29; Zn 22: -2.50 -0.87 -0.96; Zn 55: -0.35 2.22 1.68; In 2: 1.63 -2.36 0.44; O 86: -1.99 0.74 -2.07; Zn 52: -1.41 -2.66 0.78; O 119: -2.81 -1.37 1.11; O 84: -1.14 1.04 3.15; Zn 68: -2.65 0.09 2.33; O 96: 0.51 1.04 -3.35; O 140: 1.92 -1.59 2.59; In 5: 0.06 -2.66 -2.42; O 127: 1.56 3.00 1.22; O 133: 0.20 -3.39 1.63; O 95: 0.11 3.55 -1.37; Zn 19: 2.00 -0.16 -3.28", "about_this_form": ["The film doesn't go back once this defect is undone, so its changes include a lasting rearrangement."], "O": "atom 110", "is": "a hydroxyl's O", "neighbours_(and_how_many_O_each_metal_has)": "Zn at 2.01 Å (4 O), Zn at 2.08 Å (5 O), In at 2.25 Å (5 O); H at 0.991 Å", "from_the_defect_Å": 0.99, "in_the_perfect_film": "Zn at 1.98 Å (4 O), Zn at 1.98 Å (5 O), Zn at 2.10 Å (4 O), In at 2.22 Å (5 O)", "moved_from_there_Å": 0.84, "initial-state_shift_in_r²SCAN_eV": 0.77, "of_which_the_change_from_the_perfect_film_eV": 0.5, "absorption_in_the_perfect_film": {"cross-section_in_Mb_at_every_0.5_eV_from_528_eV": {"r²SCAN, whole hole": "0.00 0.00 0.00 0.00 0.00 0.01 0.04 0.13 0.33 0.64 0.83 0.94 1.11 1.12 1.06 0.94 0.80 0.68 0.62 0.58 0.50 0.44 0.41 0.44 0.49 0.51 0.50 0.46 0.46 0.50 0.55 0.52 0.46 0.42 0.39 0.34 0.31 0.35 0.37 0.38 0.38", "r²SCAN, half a hole": "0.00 0.00 0.00 0.00 0.01 0.04 0.10 0.23 0.43 0.60 0.69 0.89 1.08 1.21 1.24 1.17 1.03 0.90 0.83 0.75 0.64 0.53 0.52 0.57 0.61 0.61 0.58 0.55 0.56 0.61 0.66 0.62 0.56 0.51 0.43 0.38 0.40 0.43 0.44 0.43 0.41", "LAK, whole hole": "0.00 0.00 0.00 0.00 0.00 0.01 0.05 0.15 0.37 0.67 0.83 0.97 1.13 1.12 1.01 0.85 0.72 0.63 0.59 0.54 0.47 0.43 0.40 0.44 0.49 0.50 0.48 0.45 0.44 0.48 0.52 0.51 0.45 0.40 0.37 0.33 0.31 0.34 0.37 0.38 0.38"}, "peaks_in_eV_(and_Mb)": {"r²SCAN, whole hole": "534.2 (1.13), 540.5 (0.52), 543.1 (0.55)", "r²SCAN, half a hole": "534.8 (1.25), 540.2 (0.62), 543.0 (0.66)", "LAK, whole hole": "534.2 (1.14), 540.4 (0.50), 543.1 (0.53)"}, "edge_eV": {"r²SCAN, whole hole": 531.85, "r²SCAN, half a hole": 531.57, "LAK, whole hole": 531.77}, "mean_energy_eV": {"r²SCAN, whole hole": 538.49, "r²SCAN, half a hole": 538.62, "LAK, whole hole": 538.42}}, "absorption_with_the_defect": {"cross-section_in_Mb_at_every_0.5_eV_from_528_eV": {"r²SCAN, whole hole": "0.00 0.00 0.00 0.00 0.00 0.00 0.00 0.00 0.01 0.04 0.12 0.27 0.46 0.62 0.76 0.91 0.99 0.90 0.81 0.86 0.89 0.99 1.26 1.18 0.99 0.88 0.75 0.66 0.64 0.57 0.48 0.41 0.37 0.39 0.39 0.36 0.33 0.35 0.39 0.37 0.32", "r²SCAN, half a hole": "0.00 0.00 0.00 0.00 0.00 0.00 0.00 0.01 0.03 0.08 0.18 0.30 0.41 0.52 0.67 0.84 0.85 0.75 0.75 0.74 0.67 0.73 0.90 1.05 1.21 1.28 1.21 1.17 1.09 0.88 0.68 0.57 0.56 0.55 0.50 0.44 0.43 0.46 0.45 0.39 0.35", "LAK, whole hole": "0.00 0.00 0.00 0.00 0.00 0.00 0.00 0.00 0.01 0.04 0.11 0.27 0.47 0.64 0.78 0.92 1.00 0.92 0.79 0.83 0.87 0.96 1.20 1.14 0.94 0.86 0.75 0.64 0.61 0.57 0.48 0.41 0.36 0.37 0.38 0.37 0.33 0.34 0.38 0.37 0.32"}, "peaks_in_eV_(and_Mb)": {"r²SCAN, whole hole": "536.0 (0.99), 539.1 (1.28), 547.1 (0.39)", "r²SCAN, half a hole": "535.8 (0.87), 540.4 (1.28)", "LAK, whole hole": "536.0 (1.00), 539.1 (1.23), 547.2 (0.39)"}, "edge_eV": {"r²SCAN, whole hole": 533.45, "r²SCAN, half a hole": 533.31, "LAK, whole hole": 533.46}, "mean_energy_eV": {"r²SCAN, whole hole": 539.6, "r²SCAN, half a hole": 540.2, "LAK, whole hole": 539.58}}, "change_from_the_perfect_film_eV": {"edge": {"r²SCAN, whole hole": 1.6, "r²SCAN, half a hole": 1.74, "LAK, whole hole": 1.69}, "mean energy": {"r²SCAN, whole hole": 1.12, "r²SCAN, half a hole": 1.58, "LAK, whole hole": 1.15}}, "run_times": ["r²SCAN ground state, with core levels and field gradients, in VASP, 2 runs (150 to 151 atoms): 357 to 479 s each on 16 vCPUs (AMD EPYC).", "r²SCAN single point with a core hole, and its absorption at that density, in VASP, 2 runs (150 to 151 atoms): 816 to 1,265 s each on 16 vCPUs (AMD EPYC, Intel Xeon).", "r²SCAN single point with half a core hole, and its absorption at that density, in VASP, 2 runs (150 to 151 atoms): 921 to 1,139 s each on 16 vCPUs (AMD EPYC, Intel Xeon).", "LAK single point with a core hole, and its absorption at that density, in VASP, 2 runs (150 to 151 atoms): 966 to 1,217 s each on 16 vCPUs (AMD EPYC).", "LAK ground state, with core levels and field gradients, in VASP, 2 runs (150 to 151 atoms): 378 to 544 s each on 16 vCPUs (AMD EPYC, Intel Xeon)."]}